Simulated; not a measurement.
{"formula": "CaGeIrO5", "space_group": "C2/c", "property": "band gap and magnetic moments under pressure", "method": {"name": "r²SCAN, from cells of slightly less and more volume with the shape and atoms relaxed, at 0 K", "program": "dft", "known_error": "In our tests of r²SCAN on nine mostly stiff crystals without moments, the gap's dE/d ln V was on average 1.0 eV from the measured one and its dE/dP 7 meV per GPa, though a soft crystal's error per GPa can be many times that, and those tests say nothing of a magnet's slopes."}, "notes": ["The remaining notes are on the crystal's structure and ground state.", "The ground state's two gaps alone don't show whether spin–orbit coupling has inverted the bands.", "With spin–orbit coupling a gap in r²SCAN is usually too narrow, unless the bands are inverted, so it needn't be nearer the real one than the gap without.", "r²SCAN can choose the wrong magnetic order, or give one to a crystal that really has none."], "caution": "Some of these results are doubtful; see the notes after them.", "values": {"gap_slope_with_pressure_meV_per_GPa": -4.2, "gap_slope_with_log_volume_eV": 0.48, "least_direct_gap_slope_with_log_volume_eV": 1.06, "log_moment_slope_with_log_volume": 2.4, "hydrostatic_bulk_modulus_GPa": 115}, "structure": {"cell": {"a": 6.693, "b": 9.03, "c": 7.065, "beta": 114.79}, "sites": [["Ca", "4e", 0, 0.3369, 0.25], ["Ge", "4e", 0, 0.6877, 0.25], ["Ir", "4a", 0, 0, 0], ["O", "4e", 0, 0.0818, 0.25], ["O", "8f", 0.115, 0.2093, 0.6105], ["O", "8f", 0.1845, 0.438, 0.9307]], "relaxed_in": "r²SCAN", "starting_structure": "a calculated one from the Alexandria database"}, "ground_state": {"method": "r²SCAN", "program": "dft", "energy_above_hull_meV_per_atom": 50, "band_gap_eV": 0.18, "band_gap_with_spin_orbit_eV": 0.06, "magnetic_order": "antiferromagnetic"}, "notes_on_the_results": {"notes": ["With 1% less and more volume (steps of 0.01 in ln V), and the shape and atoms relaxed, in the same magnetic order, the pressure changes by +1.18 and −1.13 GPa, which is a bulk modulus of 115 GPa. Each 1% of volume changes a by 0.47%, b by 0.15% and c by 0.43%, and the angles too.", "The r²SCAN gap changes by −4 meV when squeezed and by +5 meV when stretched, so dE/d ln V is 0.48 eV and dE/dP is −4.2 meV per GPa.", "The least direct gap changes by −10 meV when squeezed and by +11 meV when stretched, so its dE/d ln V is 1.06 eV and its dE/dP is −9.1 meV per GPa.", "The integral of the spin density's size, which is 0.06 μB per atom, changes by −2.39% when squeezed and by +2.40% when stretched, so d ln m/d ln V is 2.40.", "In this method a strain lowers the structure's energy, so it is mechanically unstable, and these results are for it with its symmetry kept.", "A slope of under 1 eV in the volume is within the method's error, so even its sign is unsure.", "Spin–orbit coupling more than halves the gap in r²SCAN, so these values, which leave it out, may be far off.", "The remaining notes are on the crystal's structure and ground state.", "In r²SCAN, a gap as narrow as this crystal's is often half the real one, or less.", "Spin–orbit coupling takes the ground state's largest spin moment from 0.21 to 0.11 μB."]}, "run_times": {"this_property": ["r²SCAN relaxation in a fixed cell, 7 runs (16 atoms, 192 k-points, spin-polarised): from 25 s (1 step) to 74 s (5 steps) on 16 vCPUs (AMD EPYC), summing to 6.1 min.", "r²SCAN single point with band energies, 3 runs (16 atoms, 192 k-points, spin-polarised): from 44 s (bands at 327 k-points) to 63 s (bands at 369 k-points) on 16 vCPUs (AMD EPYC), summing to 2.8 min.", "Together these used 2.4 vCPU-hours."]}}